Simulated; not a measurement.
{"material": "amorphous SiO₂/largely crystalline HfO₂ with an oxide layer of 75% Po and 25% In", "family": "dipole layers between amorphous silica and largely crystalline hafnia", "design": {"dopant": "Po", "codopant": "In", "share": 25}, "added_cations_1e14_per_cm2": {"In": 1.81, "Po": 5.44}, "method": "Learned potentials made this structure. NEP89 quenched the two films, and PET-MAD relaxed them, and then, with every mass set to 25 u, melted the middle of the stack at 5000 K, held it at 3200 K for 4.5 ps, cooled it to 1400 K in 9 ps and then to 100 K, and relaxed it. r²SCAN at 500 eV (PAW, Γ point, dipole correction) then relaxed it for up to 12 steps, towards 0.12 eV/Å. Atoms tagged 0 stayed where the potentials put them, and those tagged 2 moved as one body. The undoped stacks' and crystalline oxides' values were calculated beforehand in the DFT code, with the same PAW files. A threshold shift is the vacuum step of a blank, which is the same stack with a layer of HfO₂, less this stack's.", "check_against_measurements": "This method missed its check: for six elements, differences between mean shifts were 0.32 V off, where 0.25 was allowed and predicting no change gives 0.44. That supports a large change's direction, and not its size. The other quantities are unchecked. No measured shift was compared for In. No measured shift was compared for Po.", "limits": "There is no silicon channel, gate metal or fixed charge, and the layer was put at the interface by hand. The potentials have no explicit long-range electrostatics. PET-MAD's energies favour large dipoles more than r²SCAN's do, so it probably exaggerates differences between layers. The slab's free faces can set its gap. The melt's height is fixed by an assumed volume for each oxide, which the added thickness mostly repeats.", "note": "This is one small glass. Its step scatters from glass to glass by 0.6 to 1.2 V, depending on the layer, so only the mean of many is a prediction. A state's shares are as the DFT code divides it among the atoms, and another division would give other shares.", "zero_of_the_shifts": "The blank only adds HfO₂ to HfO₂, which should shift nothing, yet its vacuum step lies 0.26 ± 0.05 V from that of the stack with no layer, for an unknown cause. So the zero of these shifts is unsure by about that much, and those from the blank were mostly more negative than the measured ones.", "threshold_shift_of_all_cells_V": {"mean": -0.716, "standard_error": 0.068, "cells": 125, "mean_from_the_stack_with_no_layer": -0.455}, "r2SCAN": {"vacuum_step_hafnia_less_silica_eV": -1.073, "slab_gap_eV": 3.153, "highest_filled_state_shares": {"O": 0.95, "Si": 0.0, "Hf": 0.04, "Po": 0.0, "In": 0.0}, "lowest_empty_state_shares": {"O": 0.47, "Si": 0.0, "Hf": 0.16, "Po": 0.33, "In": 0.03}, "threshold_shift_V": -0.389, "largest_force_left_eV_per_angstrom": 0.206, "dopants": {"In": {"effective_coordination_number": 5.21, "oxygen_bond_angstrom": 2.161, "share_of_its_oxygens_on_Si": 0.27, "share_of_its_oxygens_on_Hf": 0.82}, "Po": {"effective_coordination_number": 3.98, "oxygen_bond_angstrom": 2.11, "share_of_its_oxygens_on_Si": 0.5, "share_of_its_oxygens_on_Hf": 0.46}}, "Si_O_Si_bridges": 38, "oxygens_on_one_Si": 20, "O_O_bonds": 0}, "structure_from_the_learned_potentials": {"cell_angstrom": [10.5, 10.5, 30.0], "elements": "O Si O O O O O O O O O O O Si Si Si O O Si Si O O O O Si Si O Si Si O Si O Si O O O O Si O Si Si O O O Si O O O O O Si O O O O O O O Si O Si O Si O O Si Si Si Si O O O Hf O O Hf Hf O O O O O O O O O O O O Hf O O O Hf O Hf O O O O O O Hf O Hf O O Hf Hf Hf O O Hf O O O Hf Hf O O O O Hf O Hf Hf O Hf O Hf O Hf O O Hf Hf O O O Hf O O O Hf O Po O O O Po In O O Po O In O Po O Po O O O O Po O O", "tags": "01100111000100001100110111110001100100111000001010010110000111100011001111121122222111212221111211212221112211212222112211212122112221122211121211111111111111111111111", "positions_angstrom": [[9.02, 7.674, 6.338], [0.39, 9.251, 13.777], [3.188, 6.353, 10.91], [6.569, 7.898, 8.947], [5.704, 0.952, 7.989], [6.567, 8.477, 12.909], [8.167, 8.446, 16.813], [2.526, 1.857, 9.829], [7.184, 9.766, 6.4], [5.627, 4.313, 5.772], [6.888, 3.154, 7.656], [10.279, 3.504, 16.302], [9.786, 10.264, 6.297], [10.114, 6.482, 6.676], [3.222, 9.884, 6.618], [6.782, 3.162, 6.028], [4.093, 8.498, 11.817], [3.954, 3.932, 14.372], [4.653, 4.762, 7.037], [9.652, 3.538, 6.312], [5.72, 6.308, 10.716], [0.71, 6.07, 10.816], [3.261, 10.345, 8.17], [3.803, 3.538, 11.392], [4.477, 6.927, 11.616], [2.031, 6.014, 9.878], [2.186, 9.907, 10.511], [0.092, 4.704, 11.514], [9.175, 4.836, 8.934], [6.327, 1.685, 5.537], [5.993, 0.391, 6.465], [6.068, 2.36, 10.034], [2.715, 9.462, 11.987], [0.166, 2.249, 6.171], [3.303, 5.57, 6.613], [9.913, 5.066, 12.905], [5.41, 5.811, 8.003], [2.508, 6.942, 7.03], [7.144, 10.321, 10.193], [7.78, 2.02, 13.612], [7.7, 8.897, 9.629], [2.224, 7.022, 8.622], [3.272, 8.268, 6.537], [9.987, 6.098, 8.268], [8.67, 9.215, 6.828], [1.891, 0.118, 5.996], [8.457, 8.02, 10.755], [4.352, 3.371, 7.874], [9.252, 2.193, 14.279], [10.084, 5.055, 5.865], [0.534, 0.724, 6.7], [9.561, 4.221, 10.36], [1.067, 7.062, 6.318], [6.861, 0.925, 14.425], [3.323, 9.858, 18.389], [8.748, 9.251, 8.45], [8.274, 3.358, 5.456], [9.363, 3.619, 7.895], [5.638, 2.512, 8.462], [1.208, 3.51, 11.611], [6.649, 1.134, 10.996], [4.72, 6.152, 13.032], [8.289, 9.866, 17.566], [4.597, 10.316, 5.897], [0.81, 0.624, 8.329], [6.348, 6.304, 9.203], [2.436, 3.286, 10.563], [3.678, 3.389, 15.873], [2.168, 0.381, 9.219], [7.698, 5.417, 9.198], [9.368, 9.215, 13.141], [2.238, 4.458, 9.422], [4.334, 8.384, 17.069], [8.099, 6.3, 18.851], [3.689, 0.642, 20.629], [1.96, 0.781, 24.111], [3.17, 0.89, 17.098], [2.923, 2.369, 18.528], [3.709, 7.18, 24.543], [3.709, 9.987, 24.484], [7.208, 9.989, 24.491], [7.211, 1.93, 24.542], [3.71, 4.738, 24.489], [10.286, 6.05, 20.068], [8.603, 2.522, 18.878], [5.661, 5.269, 19.454], [8.95, 4.784, 22.535], [1.856, 7.857, 19.067], [8.959, 7.506, 22.728], [8.959, 0.784, 24.114], [5.458, 10.032, 22.53], [5.791, 2.655, 18.782], [5.322, 7.962, 18.744], [2.288, 9.671, 20.127], [3.548, 5.883, 20.354], [1.96, 6.032, 24.116], [0.023, 6.214, 17.009], [2.341, 2.429, 15.814], [8.949, 10.033, 22.529], [2.63, 7.579, 16.469], [7.208, 4.74, 24.497], [5.459, 4.784, 22.534], [5.461, 0.782, 24.115], [5.63, 7.205, 16.151], [3.868, 4.258, 19.033], [3.625, 8.346, 20.975], [3.71, 1.928, 24.541], [0.21, 3.368, 23.016], [8.968, 7.716, 20.142], [1.677, 6.594, 20.556], [1.957, 4.78, 22.533], [7.295, 0.727, 20.661], [3.712, 8.618, 23.012], [1.96, 2.253, 22.724], [5.46, 7.505, 22.73], [1.957, 10.028, 22.528], [5.25, 7.089, 20.42], [5.554, 1.602, 20.656], [0.208, 9.988, 24.481], [0.211, 7.18, 24.541], [7.046, 3.277, 20.971], [0.33, 8.36, 20.968], [0.21, 8.617, 23.011], [7.166, 3.516, 13.971], [7.21, 3.373, 23.018], [9.202, 1.383, 20.427], [7.211, 7.182, 24.544], [3.71, 3.369, 23.015], [0.662, 0.498, 20.07], [7.379, 4.334, 19.281], [0.212, 1.929, 24.54], [8.958, 6.034, 24.119], [5.462, 2.256, 22.729], [3.876, 3.218, 20.873], [0.191, 1.462, 15.74], [5.461, 6.033, 24.119], [8.96, 2.257, 22.727], [0.209, 4.738, 24.486], [8.194, 6.159, 15.03], [7.357, 6.59, 16.747], [1.825, 4.847, 19.094], [1.96, 7.502, 22.726], [1.332, 0.235, 16.852], [7.209, 8.622, 23.015], [7.262, 4.44, 17.232], [5.164, 4.144, 12.805], [0.37, 8.137, 14.952], [0.622, 0.261, 14.231], [1.445, 8.717, 12.651], [6.849, 2.1, 17.016], [2.016, 2.14, 20.421], [9.162, 0.489, 16.728], [4.792, 2.192, 16.273], [8.31, 7.544, 12.764], [3.797, 4.507, 17.012], [9.155, 4.38, 14.701], [3.264, 0.023, 13.071], [0.811, 8.181, 16.961], [7.799, 1.744, 11.994], [10.469, 4.637, 18.258], [6.819, 0.126, 17.763], [0.094, 2.943, 20.88], [7.159, 7.889, 20.944], [5.427, 0.756, 11.978], [5.287, 10.092, 13.696], [4.335, 10.06, 15.969], [8.949, 9.458, 19.039]]}, "structure_after_r2SCAN": {"cell_angstrom": [10.5, 10.5, 30.0], "elements": "O Si O O O O O O O O O O O Si Si Si O O Si Si O O O O Si Si O Si Si O Si O Si O O O O Si O Si Si O O O Si O O O O O Si O O O O O O O Si O Si O Si O O Si Si Si Si O O O Hf O O Hf Hf O O O O O O O O O O O O Hf O O O Hf O Hf O O O O O O Hf O Hf O O Hf Hf Hf O O Hf O O O Hf Hf O O O O Hf O Hf Hf O Hf O Hf O Hf O O Hf Hf O O O Hf O O O Hf O Po O O O Po In O O Po O In O Po O Po O O O O Po O O", "tags": "01100111000100001100110111110001100100111000001010010110000111100011001111121122222111212221111211212221112211212222112211212122112221122211121211111111111111111111111", "positions_angstrom": [[9.02, 7.674, 6.338], [0.324, 9.043, 13.644], [3.226, 6.281, 10.853], [6.569, 7.898, 8.947], [5.704, 0.952, 7.989], [6.514, 8.341, 12.941], [8.285, 8.267, 16.879], [2.529, 1.848, 9.807], [7.184, 9.766, 6.4], [5.627, 4.313, 5.772], [6.888, 3.154, 7.656], [10.303, 3.329, 16.261], [9.786, 10.264, 6.297], [10.114, 6.482, 6.676], [3.222, 9.884, 6.618], [6.782, 3.162, 6.028], [4.082, 8.43, 11.804], [3.882, 3.642, 14.098], [4.653, 4.762, 7.037], [9.652, 3.538, 6.312], [5.755, 6.288, 10.729], [0.729, 6.065, 10.834], [3.261, 10.345, 8.17], [3.858, 3.562, 11.209], [4.478, 6.858, 11.619], [2.021, 5.999, 9.858], [2.194, 9.894, 10.491], [0.123, 4.685, 11.51], [9.175, 4.836, 8.934], [6.327, 1.685, 5.537], [5.993, 0.391, 6.465], [6.092, 2.366, 10.023], [2.697, 9.395, 11.952], [0.166, 2.249, 6.171], [3.303, 5.57, 6.613], [9.931, 5.008, 12.903], [5.41, 5.811, 8.003], [2.508, 6.942, 7.03], [7.1, 10.278, 10.188], [7.778, 1.962, 13.543], [7.704, 8.877, 9.621], [2.224, 7.022, 8.622], [3.272, 8.268, 6.537], [9.987, 6.098, 8.268], [8.67, 9.215, 6.828], [1.891, 0.118, 5.996], [8.436, 7.978, 10.732], [4.352, 3.371, 7.874], [9.251, 2.14, 14.207], [10.084, 5.055, 5.865], [0.534, 0.724, 6.7], [9.571, 4.229, 10.363], [1.067, 7.062, 6.318], [6.89, 0.854, 14.367], [3.293, 9.667, 18.157], [8.748, 9.251, 8.45], [8.274, 3.358, 5.456], [9.363, 3.619, 7.895], [5.638, 2.512, 8.462], [1.253, 3.505, 11.594], [6.636, 1.112, 10.961], [4.714, 6.026, 13.0], [8.285, 9.772, 17.469], [4.597, 10.316, 5.897], [0.81, 0.624, 8.329], [6.348, 6.304, 9.203], [2.44, 3.288, 10.497], [3.615, 3.152, 15.62], [2.168, 0.381, 9.219], [7.698, 5.417, 9.198], [9.282, 8.928, 13.097], [2.167, 4.45, 9.361], [4.345, 8.188, 16.899], [8.074, 6.071, 18.736], [3.587, 0.475, 20.401], [1.856, 0.63, 23.859], [3.15, 0.673, 16.863], [2.881, 2.154, 18.261], [3.605, 7.029, 24.291], [3.605, 9.836, 24.232], [7.104, 9.838, 24.239], [7.107, 1.779, 24.29], [3.605, 4.586, 24.237], [10.252, 5.91, 19.93], [8.43, 2.276, 18.621], [5.572, 5.137, 19.085], [8.845, 4.633, 22.283], [1.77, 7.68, 18.847], [8.854, 7.354, 22.476], [8.854, 0.632, 23.862], [5.354, 9.881, 22.278], [5.695, 2.515, 18.533], [5.286, 7.845, 18.601], [2.21, 9.514, 19.899], [3.495, 5.692, 20.087], [1.856, 5.881, 23.864], [-0.097, 6.046, 16.899], [2.266, 2.194, 15.564], [8.844, 9.882, 22.278], [2.646, 7.359, 16.312], [7.103, 4.589, 24.245], [5.354, 4.633, 22.282], [5.356, 0.631, 23.863], [5.721, 7.076, 16.018], [3.789, 4.072, 18.756], [3.507, 8.129, 20.735], [3.605, 1.777, 24.289], [0.106, 3.217, 22.764], [8.921, 7.56, 19.971], [1.663, 6.427, 20.37], [1.853, 4.628, 22.281], [7.157, 0.594, 20.458], [3.607, 8.466, 22.761], [1.856, 2.102, 22.472], [5.355, 7.354, 22.478], [1.853, 9.877, 22.276], [5.175, 6.894, 20.221], [5.421, 1.443, 20.434], [0.103, 9.836, 24.229], [0.106, 7.029, 24.289], [6.898, 3.16, 20.73], [0.253, 8.256, 20.723], [0.106, 8.466, 22.76], [7.144, 3.448, 13.867], [7.105, 3.222, 22.766], [9.085, 1.083, 20.154], [7.107, 7.03, 24.292], [3.606, 3.218, 22.763], [0.631, 0.326, 19.76], [7.258, 4.142, 19.057], [0.107, 1.777, 24.288], [8.854, 5.883, 23.867], [5.358, 2.104, 22.478], [3.78, 3.054, 20.606], [0.208, 1.298, 15.568], [5.356, 5.882, 23.868], [8.855, 2.106, 22.476], [0.104, 4.587, 24.235], [8.224, 6.112, 14.859], [7.424, 6.432, 16.622], [1.736, 4.623, 18.896], [1.855, 7.351, 22.474], [1.319, -0.057, 16.583], [7.105, 8.471, 22.764], [7.365, 4.282, 16.972], [5.172, 4.042, 12.663], [0.409, 7.93, 14.805], [0.468, 0.085, 14.039], [1.424, 8.592, 12.53], [6.851, 1.915, 16.832], [1.91, 1.995, 20.146], [9.141, 0.367, 16.592], [4.738, 1.979, 16.032], [8.195, 7.328, 12.668], [3.708, 4.3, 16.732], [9.183, 4.291, 14.699], [3.24, -0.071, 13.056], [0.833, 7.992, 16.794], [7.823, 1.678, 11.934], [10.354, 4.474, 18.162], [6.77, -0.052, 17.514], [-0.042, 2.716, 20.59], [7.095, 7.721, 20.706], [5.404, 0.808, 11.959], [5.279, 10.026, 13.611], [4.361, 9.844, 15.754], [8.878, 9.548, 19.012]]}, "run_times": ["melt and quench of 2 cells with the learned potential PET-MAD, 64 runs (167 atoms): 2,156 to 4,934 s each on 4 vCPUs (AMD EPYC, Intel Xeon).", "r²SCAN relaxation, 125 runs (167 atoms): 555 to 2,486 s each on 16 vCPUs (AMD EPYC, Intel Xeon).", "HSE06 single point, 4 runs (167 atoms): 668 to 1,699 s each on 16 vCPUs (AMD EPYC, Intel Xeon)."]}